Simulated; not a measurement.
{"material": "amorphous Hf₂Nd₂O₇ on Si", "family": "amorphous insulators on silicon, germanium and other cubic channels", "design": {"channel": "Si", "host": "Hf", "guest": "Nd", "share": 0.5, "nitrogen": 0}, "what": "one periodic stack of amorphous Hf₂Nd₂O₇ and Si(001), with two interfaces", "formula": "Hf20Nd20O86Si88", "method": "A stack is periodic, with two abrupt interfaces on Si(001), and has no native oxide, interlayer, hydrogen or fixed charge. The insulator has just enough extra anions to take the electrons of the faces' cut bonds. The insulator was melted and quenched between the faces by the learned potential PET-MAD, with every mass set to 25 u, under restraints that keep the channel whole, its back bonds free of anions, the anions apart and the film unpolarised. Then r²SCAN relaxed it for up to about eight steps at one k-point, with the channel's inner planes held, and lined up the two sides by the potentials at their atoms. The insulator's edges are medians over 6 cells of the glass alone, which PET-MAD quenched and r²SCAN relaxed. They are from PBE0 with 1/ε∞ of exact exchange, in one snapshot of PET-MAD's zero-point and 300 K vibrations. The channel's edges are HSE06's at r²SCAN's lattice, with the valence edge raised as spin–orbit coupling raises r²SCAN's. The code is our DFT code, but for the channel's lattice and spin–orbit shift and the glass's ε∞, which are VASP's.", "check_against_measurements": {"summary": "This method failed its check, against internal photoemission from one group on 12 channels and photoemission from seven groups on silicon. Between channels, a change in the insulator's conduction edge over the channel's valence edge was 0.68 eV off (root mean square), where 0.5 was allowed and predicting no change gives 0.70. A change of insulator was 0.69 eV off for electrons, against 0.64, and 0.87 for holes, against 0.92. Without silica, both were about twice as far off as predicting no change. Against internal photoemission, the conduction edges of insulators other than silica lay 0.5 eV too low on silicon, on average, and 0.5 eV too high on germanium. Barriers for holes were 0.7 eV too high on average, and Al₂O₃'s and HfO₂'s on silicon 0.9 to 2.3 eV too high. Nine of the alloy channels weren't compared, SiGe among them. The channel's gap, which the barrier for electrons subtracts, is unchecked, as are the density, the permittivity and the bonds.", "properties": {}}, "known_limit": "Where our DFT code holds a lanthanide's 4f shell in the core, it uses pslibrary's PAW files with an added f projector. That projector was set by agreement with VASP, so a repeat in VASP isn't wholly independent.", "caveats": ["The potential feels no long-range field, and it sets where the ions near the interface end up, and so the interface's dipole. Melting eight pairs again in r²SCAN moved their mean barriers by up to 0.7 eV, and the standard errors leave that out.", "A stack has a gap if r²SCAN gives it over 0.3 eV at its one k-point. The others are averaged in, and the mean is unsound if they are the majority.", "The learned potential treated Nd as La. DFT has Nd with its 4f shell in the core, so the edges leave out any 4f levels.", "By our own rule, a cell is partly crystallised if its cations' strongest Bragg peak is over half a perfect crystal's. Glassy ones have 0.15 to 0.4 of it, and some lie between.", "The hybrid's gaps of these glasses can miss those of real films by about 2 eV either way. Silica's is 9.9 eV against a measured 8.9 (Afanas'ev and Stesmans, 2000)."], "against_photoemission": "This very pair wasn't compared. In the check's Al₂Hf₂O₇ on Si, the insulator's conduction edge over the channel's valence edge is 0.76 eV below one group's measured value, and the barrier for holes is 1.77 eV above one group's measured value. In the check's HfO₂ on Si, the insulator's conduction edge over the channel's valence edge is 0.65 eV below the median of 3 series of measurements (whose values span 0.1 eV), and the barrier for holes is 1.12 eV above the median of 6 series of measurements (whose values span 0.6 eV). In the check's Hf₀.₇Si₀.₃O₂ on Si, the insulator's conduction edge over the channel's valence edge is 0.37 eV below the median of 2 series of measurements (whose values span 0.5 eV), and the barrier for holes is 1.20 eV above the median of 2 series of measurements (whose values span 0.6 eV). In the check's Hf₀.₉Si₀.₁O₂ on Si, the insulator's conduction edge over the channel's valence edge is 0.25 eV below one group's measured value, and the barrier for holes is 0.63 eV above one group's measured value. This design may miss by another amount.", "this_stack": {"electron_barrier_ev": 1.547, "hole_barrier_ev": 2.984, "r2scan_gap_at_one_k_point_ev": 1.243}, "mean_of_all_stacks": {"electron_barrier_ev": 1.567, "hole_barrier_ev": 2.965, "percent_with_a_gap": 100.0}, "partly_crystallised": false, "strongest_bragg_peak_of_the_cations": 0.205, "mean_atom_of_the_channel_faces": {"bonds_to_insulator_anions": 2.0, "bonds_to_insulator_cations": 0.0, "bonds_along_the_face": 0.0, "share_with_under_four_bonds": 0.0}, "largest_force_left_ev_angstrom": 0.51, "quench_ps": 13.8, "structure_from_learned_potential": {"lattice_angstrom": [[10.88, 0.0, 0.0], [0.0, 10.88, 0.0], [0.0, 0.0, 31.642]], "sites_fractional": [["Si", 0.0297, 0.0178, 0.4324], ["Si", 0.2337, 0.2276, 0.4336], ["Si", 0.9934, 0.4754, 0.4334], ["Si", 0.2875, 0.7582, 0.4361], ["Si", 0.4913, 0.9763, 0.4302], ["Si", 0.7892, 0.2602, 0.4256], ["Si", 0.5216, 0.5255, 0.4291], ["Si", 0.7237, 0.7368, 0.4353], ["Si", 0.132, 0.372, 0.3883], ["Si", 0.3782, 0.1229, 0.3897], ["Si", 0.1361, 0.8686, 0.3929], ["Si", 0.3811, 0.6267, 0.3858], ["Si", 0.6336, 0.3752, 0.3886], ["Si", 0.8928, 0.1193, 0.3843], ["Si", 0.6299, 0.8721, 0.3861], ["Si", 0.8787, 0.6279, 0.3944], ["Si", 0.0066, 0.2539, 0.3426], ["Si", 0.2514, 0.9975, 0.3458], ["Si", 0.0025, 0.7505, 0.348], ["Si", 0.2518, 0.5007, 0.3447], ["Si", 0.5022, 0.2511, 0.3458], ["Si", 0.7531, 0.0014, 0.3441], ["Si", 0.5021, 0.7527, 0.3426], ["Si", 0.7564, 0.5053, 0.3459], ["Si", 0.125, 0.125, 0.3009], ["Si", 0.375, 0.375, 0.3009], ["Si", 0.125, 0.625, 0.3009], ["Si", 0.375, 0.875, 0.3009], ["Si", 0.625, 0.125, 0.3009], ["Si", 0.875, 0.375, 0.3009], ["Si", 0.625, 0.625, 0.3009], ["Si", 0.875, 0.875, 0.3009], ["Si", 0.0, 0.0, 0.2579], ["Si", 0.25, 0.25, 0.2579], ["Si", 0.0, 0.5, 0.2579], ["Si", 0.25, 0.75, 0.2579], ["Si", 0.5, 0.0, 0.2579], ["Si", 0.75, 0.25, 0.2579], ["Si", 0.5, 0.5, 0.2579], ["Si", 0.75, 0.75, 0.2579], ["Si", 0.125, 0.375, 0.2149], ["Si", 0.375, 0.125, 0.2149], ["Si", 0.125, 0.875, 0.2149], ["Si", 0.375, 0.625, 0.2149], ["Si", 0.625, 0.375, 0.2149], ["Si", 0.875, 0.125, 0.2149], ["Si", 0.625, 0.875, 0.2149], ["Si", 0.875, 0.625, 0.2149], ["Si", 0.0, 0.25, 0.1719], ["Si", 0.25, 0.0, 0.1719], ["Si", 0.0, 0.75, 0.1719], ["Si", 0.25, 0.5, 0.1719], ["Si", 0.5, 0.25, 0.1719], ["Si", 0.75, 0.0, 0.1719], ["Si", 0.5, 0.75, 0.1719], ["Si", 0.75, 0.5, 0.1719], ["Si", 0.125, 0.125, 0.1289], ["Si", 0.375, 0.375, 0.1289], ["Si", 0.125, 0.625, 0.1289], ["Si", 0.375, 0.875, 0.1289], ["Si", 0.625, 0.125, 0.1289], ["Si", 0.875, 0.375, 0.1289], ["Si", 0.625, 0.625, 0.1289], ["Si", 0.875, 0.875, 0.1289], ["Si", 0.0027, 0.9963, 0.0843], ["Si", 0.2477, 0.249, 0.0848], ["Si", 0.9968, 0.5018, 0.0845], ["Si", 0.2545, 0.744, 0.0852], ["Si", 0.5026, 0.995, 0.0877], ["Si", 0.7566, 0.2439, 0.0892], ["Si", 0.4934, 0.5062, 0.0855], ["Si", 0.7463, 0.752, 0.0832], ["Si", 0.126, 0.3781, 0.0409], ["Si", 0.3697, 0.108, 0.0464], ["Si", 0.1301, 0.8657, 0.0425], ["Si", 0.3704, 0.6227, 0.0362], ["Si", 0.6257, 0.3702, 0.0525], ["Si", 0.87, 0.1191, 0.0427], ["Si", 0.6168, 0.877, 0.0396], ["Si", 0.8654, 0.6222, 0.0394], ["Si", 0.9737, 0.2701, 0.0044], ["Si", 0.2738, 0.9688, 0.9987], ["Si", 0.0156, 0.7299, 0.0], ["Si", 0.2209, 0.5162, 0.9913], ["Si", 0.5112, 0.2317, 0.0143], ["Si", 0.7149, 0.0312, 0.998], ["Si", 0.4827, 0.7661, 0.9935], ["Si", 0.7475, 0.4659, 0.0023], ["O", 0.129, 0.3461, 0.5549], ["O", 0.6917, 0.3755, 0.5264], ["O", 0.4772, 0.9547, 0.7445], ["O", 0.5221, 0.7246, 0.5901], ["O", 0.5644, 0.702, 0.9574], ["Hf", 0.5327, 0.0699, 0.5887], ["O", 0.9446, 0.1451, 0.5515], ["O", 0.7472, 0.1913, 0.4691], ["O", 0.7041, 0.1636, 0.5801], ["O", 0.2472, 0.1216, 0.7697], ["O", 0.2055, 0.6914, 0.8812], ["Hf", 0.5122, 0.383, 0.928], ["O", 0.964, 0.9696, 0.4741], ["O", 0.3122, 0.8384, 0.8251], ["Hf", 0.8614, 0.1263, 0.6137], ["O", 0.8124, 0.4855, 0.6927], ["Nd", 0.2641, 0.4858, 0.5131], ["Hf", 0.8627, 0.4995, 0.8217], ["Nd", 0.7835, 0.0027, 0.5076], ["O", 0.7883, 0.5358, 0.8811], ["Hf", 0.4352, 0.5719, 0.6121], ["O", 0.546, 0.4696, 0.7282], ["O", 0.3984, 0.6214, 0.7725], ["O", 0.4837, 0.2079, 0.8062], ["O", 0.1318, 0.9345, 0.8896], ["O", 0.6341, 0.4809, 0.6227], ["O", 0.2486, 0.2377, 0.6248], ["O", 0.5554, 0.9565, 0.6415], ["Hf", 0.207, 0.395, 0.8866], ["Nd", 0.1647, 0.3238, 0.7735], ["O", 0.7275, 0.48, 0.7824], ["O", 0.7745, 0.7867, 0.8917], ["Nd", 0.9068, 0.3421, 0.525], ["Hf", 0.3853, 0.2564, 0.667], ["O", 0.0135, 0.1559, 0.7825], ["O", 0.3409, 0.3292, 0.7293], ["Nd", 0.84, 0.3333, 0.9104], ["O", 0.8472, 0.3119, 0.8371], ["O", 0.887, 0.3808, 0.5996], ["Hf", 0.0017, 0.5133, 0.7154], ["O", 0.8231, 0.947, 0.6199], ["O", 0.2927, 0.2778, 0.4773], ["O", 0.1578, 0.8911, 0.674], ["Nd", 0.5365, 0.8493, 0.8123], ["Nd", 0.1536, 0.002, 0.8181], ["O", 0.4552, 0.4499, 0.5645], ["O", 0.9645, 0.7959, 0.9584], ["O", 0.3206, 0.0944, 0.6915], ["O", 0.6423, 0.0305, 0.8574], ["O", 0.0339, 0.4606, 0.8842], ["Nd", 0.1439, 0.4296, 0.6221], ["Hf", 0.4218, 0.1296, 0.7509], ["Hf", 0.8173, 0.5215, 0.6295], ["Hf", 0.7831, 0.9657, 0.8895], ["O", 0.6088, 0.66, 0.8297], ["Nd", 0.1657, 0.1384, 0.568], ["O", 0.1108, 0.6195, 0.9815], ["O", 0.2073, 0.0492, 0.9627], ["O", 0.3783, 0.979, 0.5682], ["Hf", 0.4929, 0.1543, 0.8656], ["O", 0.9183, 0.9377, 0.7203], ["O", 0.0627, 0.3406, 0.7018], ["Hf", 0.6006, 0.3418, 0.5782], ["O", 0.0513, 0.4926, 0.4803], ["O", 0.8083, 0.1677, 0.6729], ["O", 0.5445, 0.0202, 0.4762], ["Hf", 0.6778, 0.8169, 0.6123], ["O", 0.0004, 0.5781, 0.6526], ["O", 0.7175, 0.8284, 0.7653], ["O", 0.3717, 0.0242, 0.8735], ["Hf", 0.9084, 0.8217, 0.7759], ["Nd", 0.9908, 0.6836, 0.8977], ["Nd", 0.4567, 0.8342, 0.5252], ["O", 0.1512, 0.2182, 0.8776], ["O", 0.0086, 0.2242, 0.9568], ["Nd", 0.5096, 0.4783, 0.8135], ["O", 0.2615, 0.4493, 0.8296], ["Nd", 0.0863, 0.0924, 0.6988], ["O", 0.4539, 0.4672, 0.4698], ["O", 0.1851, 0.5557, 0.7284], ["O", 0.81, 0.6874, 0.6027], ["Nd", 0.7028, 0.9928, 0.7068], ["O", 0.8661, 0.3731, 0.9902], ["O", 0.6127, 0.1416, 0.9909], ["O", 0.7405, 0.8101, 0.4788], ["O", 0.0938, 0.8411, 0.7788], ["O", 0.2597, 0.463, 0.9448], ["O", 0.9125, 0.1046, 0.8875], ["O", 0.63, 0.9276, 0.5591], ["O", 0.5059, 0.5228, 0.8885], ["Nd", 0.7089, 0.3131, 0.7224], ["O", 0.8816, 0.9537, 0.8254], ["Nd", 0.6819, 0.6429, 0.728], ["O", 0.3893, 0.871, 0.4469], ["Hf", 0.088, 0.0964, 0.9173], ["O", 0.7119, 0.7832, 0.6744], ["O", 0.5187, 0.2267, 0.6262], ["Nd", 0.528, 0.2601, 0.4803], ["O", 0.1287, 0.1258, 0.4477], ["O", 0.6753, 0.4627, 0.9565], ["O", 0.5403, 0.1931, 0.7081], ["O", 0.6222, 0.261, 0.9006], ["O", 0.2675, 0.5873, 0.5877], ["Hf", 0.3732, 0.5272, 0.7156], ["Hf", 0.3138, 0.8417, 0.8885], ["O", 0.4895, 0.2075, 0.5456], ["Nd", 0.3665, 0.8827, 0.677], ["O", 0.4415, 0.3209, 0.9813], ["Hf", 0.8601, 0.1404, 0.8123], ["O", 0.917, 0.6832, 0.7304], ["O", 0.6193, 0.63, 0.4455], ["O", 0.743, 0.1389, 0.7662], ["O", 0.8848, 0.3681, 0.4437], ["O", 0.4247, 0.6653, 0.6754], ["O", 0.3691, 0.8644, 0.9739], ["O", 0.2798, 0.6984, 0.4832], ["O", 0.7556, 0.9978, 0.9504], ["O", 0.9385, 0.6775, 0.8213], ["Hf", 0.6281, 0.6651, 0.8957], ["O", 0.9976, 0.4638, 0.7784], ["Nd", 0.1976, 0.6619, 0.803], ["Nd", 0.9671, 0.8027, 0.663], ["O", 0.3879, 0.2973, 0.8896], ["O", 0.0414, 0.1018, 0.6283], ["O", 0.3564, 0.4432, 0.655], ["O", 0.4911, 0.7947, 0.8851]]}, "structure_after_r2scan": {"lattice_angstrom": [[10.88, 0.0, 0.0], [0.0, 10.88, 0.0], [0.0, 0.0, 31.642]], "sites_fractional": [["Si", 0.0203, 0.0235, 0.4331], ["Si", 0.2293, 0.2282, 0.431], ["Si", 0.989, 0.4723, 0.4323], ["Si", 0.2829, 0.7575, 0.435], ["Si", 0.4861, 0.9769, 0.4286], ["Si", 0.782, 0.2619, 0.4243], ["Si", 0.5185, 0.5276, 0.4295], ["Si", 0.7206, 0.7383, 0.4338], ["Si", 0.1272, 0.3716, 0.3869], ["Si", 0.3745, 0.1229, 0.3883], ["Si", 0.1286, 0.8696, 0.3945], ["Si", 0.3783, 0.6264, 0.3855], ["Si", 0.6292, 0.378, 0.3879], ["Si", 0.8878, 0.1214, 0.3836], ["Si", 0.6265, 0.8726, 0.3854], ["Si", 0.8767, 0.6277, 0.3945], ["Si", 0.0039, 0.2525, 0.3418], ["Si", 0.2475, 0.9946, 0.3459], ["Si", 0.0011, 0.75, 0.3478], ["Si", 0.2504, 0.4998, 0.3442], ["Si", 0.5009, 0.2507, 0.3452], ["Si", 0.7513, 0.0006, 0.3436], ["Si", 0.5002, 0.7515, 0.3422], ["Si", 0.7556, 0.5055, 0.3456], ["Si", 0.125, 0.125, 0.3009], ["Si", 0.375, 0.375, 0.3009], ["Si", 0.125, 0.625, 0.3009], ["Si", 0.375, 0.875, 0.3009], ["Si", 0.625, 0.125, 0.3009], ["Si", 0.875, 0.375, 0.3009], ["Si", 0.625, 0.625, 0.3009], ["Si", 0.875, 0.875, 0.3009], ["Si", 0.0, 0.0, 0.2579], ["Si", 0.25, 0.25, 0.2579], ["Si", 0.0, 0.5, 0.2579], ["Si", 0.25, 0.75, 0.2579], ["Si", 0.5, 0.0, 0.2579], ["Si", 0.75, 0.25, 0.2579], ["Si", 0.5, 0.5, 0.2579], ["Si", 0.75, 0.75, 0.2579], ["Si", 0.125, 0.375, 0.2149], ["Si", 0.375, 0.125, 0.2149], ["Si", 0.125, 0.875, 0.2149], ["Si", 0.375, 0.625, 0.2149], ["Si", 0.625, 0.375, 0.2149], ["Si", 0.875, 0.125, 0.2149], ["Si", 0.625, 0.875, 0.2149], ["Si", 0.875, 0.625, 0.2149], ["Si", 0.0, 0.25, 0.1719], ["Si", 0.25, 0.0, 0.1719], ["Si", 0.0, 0.75, 0.1719], ["Si", 0.25, 0.5, 0.1719], ["Si", 0.5, 0.25, 0.1719], ["Si", 0.75, 0.0, 0.1719], ["Si", 0.5, 0.75, 0.1719], ["Si", 0.75, 0.5, 0.1719], ["Si", 0.125, 0.125, 0.1289], ["Si", 0.375, 0.375, 0.1289], ["Si", 0.125, 0.625, 0.1289], ["Si", 0.375, 0.875, 0.1289], ["Si", 0.625, 0.125, 0.1289], ["Si", 0.875, 0.375, 0.1289], ["Si", 0.625, 0.625, 0.1289], ["Si", 0.875, 0.875, 0.1289], ["Si", 0.0027, 0.9972, 0.0839], ["Si", 0.2482, 0.2501, 0.0849], ["Si", 0.9983, 0.5024, 0.0843], ["Si", 0.2539, 0.7458, 0.0843], ["Si", 0.5032, 0.9962, 0.0866], ["Si", 0.7562, 0.2445, 0.0883], ["Si", 0.495, 0.5058, 0.0853], ["Si", 0.7482, 0.7523, 0.0832], ["Si", 0.1315, 0.3828, 0.0405], ["Si", 0.3718, 0.1142, 0.0453], ["Si", 0.129, 0.8688, 0.0408], ["Si", 0.3781, 0.6275, 0.0358], ["Si", 0.6254, 0.3712, 0.0507], ["Si", 0.8742, 0.1229, 0.0411], ["Si", 0.6241, 0.8803, 0.0386], ["Si", 0.8696, 0.6257, 0.0389], ["Si", 0.9777, 0.2784, 0.0043], ["Si", 0.276, 0.9739, 0.9986], ["Si", 0.0196, 0.7302, 0.997], ["Si", 0.2307, 0.523, 0.9914], ["Si", 0.5141, 0.2333, 0.0108], ["Si", 0.7207, 0.0346, 0.996], ["Si", 0.4888, 0.7739, 0.9923], ["Si", 0.7518, 0.4704, 0.0026], ["O", 0.118, 0.3324, 0.5512], ["O", 0.6772, 0.3714, 0.5272], ["O", 0.4748, 0.9951, 0.748], ["O", 0.4785, 0.7362, 0.5863], ["O", 0.5644, 0.718, 0.9527], ["Hf", 0.4891, 0.0827, 0.5859], ["O", 0.9053, 0.152, 0.5531], ["O", 0.7329, 0.1916, 0.4667], ["O", 0.6632, 0.1718, 0.5882], ["O", 0.2607, 0.1754, 0.7866], ["O", 0.1964, 0.7215, 0.8738], ["Hf", 0.5232, 0.4047, 0.9262], ["O", 0.9478, 0.9893, 0.4754], ["O", 0.3128, 0.8671, 0.8171], ["Hf", 0.8247, 0.1202, 0.6134], ["O", 0.8027, 0.5117, 0.6921], ["Nd", 0.253, 0.4798, 0.5102], ["Hf", 0.837, 0.5125, 0.8158], ["Nd", 0.7564, 0.0063, 0.5039], ["O", 0.7955, 0.5535, 0.8783], ["Hf", 0.3735, 0.5948, 0.6084], ["O", 0.5345, 0.509, 0.714], ["O", 0.3907, 0.6433, 0.7677], ["O", 0.5065, 0.262, 0.8013], ["O", 0.1501, 0.9736, 0.8805], ["O", 0.6529, 0.4412, 0.6259], ["O", 0.1866, 0.2309, 0.6327], ["O", 0.4952, 0.9713, 0.6395], ["Hf", 0.2152, 0.4192, 0.8856], ["Nd", 0.1493, 0.3535, 0.7708], ["O", 0.6965, 0.4814, 0.7791], ["O", 0.7784, 0.8123, 0.8839], ["Nd", 0.895, 0.3468, 0.5241], ["Hf", 0.3443, 0.2724, 0.6673], ["O", 0.0074, 0.1808, 0.7736], ["O", 0.3294, 0.3605, 0.7298], ["Nd", 0.8541, 0.3549, 0.9087], ["O", 0.8479, 0.3292, 0.8347], ["O", 0.9024, 0.4342, 0.5902], ["Hf", 0.991, 0.5389, 0.7118], ["O", 0.7679, 0.9547, 0.631], ["O", 0.2914, 0.2865, 0.4728], ["O", 0.1448, 0.9147, 0.6757], ["Nd", 0.5408, 0.8896, 0.8117], ["Nd", 0.1362, 0.0291, 0.8108], ["O", 0.4354, 0.4713, 0.5672], ["O", 0.9675, 0.7878, 0.9537], ["O", 0.2852, 0.1229, 0.7024], ["O", 0.6691, 0.0693, 0.8482], ["O", 0.0397, 0.4776, 0.8912], ["Nd", 0.1064, 0.4344, 0.617], ["Hf", 0.4135, 0.171, 0.753], ["Hf", 0.8068, 0.5417, 0.6279], ["Hf", 0.7943, 0.9922, 0.8861], ["O", 0.6119, 0.6836, 0.8228], ["Nd", 0.1336, 0.1317, 0.5703], ["O", 0.12, 0.6231, 0.9816], ["O", 0.212, 0.0482, 0.9601], ["O", 0.3328, 0.0018, 0.5601], ["Hf", 0.5113, 0.1905, 0.8592], ["O", 0.9025, 0.9616, 0.7165], ["O", 0.0537, 0.369, 0.6951], ["Hf", 0.5739, 0.3501, 0.5775], ["O", 0.0482, 0.4896, 0.4791], ["O", 0.811, 0.1943, 0.6697], ["O", 0.5379, 0.0224, 0.4748], ["Hf", 0.6249, 0.8283, 0.6162], ["O", 0.9906, 0.6052, 0.6498], ["O", 0.712, 0.8624, 0.7644], ["O", 0.4113, 0.0438, 0.8633], ["Hf", 0.9039, 0.8428, 0.7725], ["Nd", 0.9808, 0.6879, 0.891], ["Nd", 0.4263, 0.8498, 0.5235], ["O", 0.1614, 0.2466, 0.8784], ["O", 0.0191, 0.2408, 0.9565], ["Nd", 0.4915, 0.5005, 0.812], ["O", 0.2492, 0.4766, 0.8262], ["Nd", 0.0581, 0.1239, 0.6901], ["O", 0.4502, 0.4706, 0.4704], ["O", 0.169, 0.5739, 0.7328], ["O", 0.7631, 0.7064, 0.6074], ["Nd", 0.6886, 0.0083, 0.7065], ["O", 0.8675, 0.3767, 0.9889], ["O", 0.6159, 0.1413, 0.9889], ["O", 0.7401, 0.8152, 0.4765], ["O", 0.0886, 0.8608, 0.7732], ["O", 0.2773, 0.4785, 0.9441], ["O", 0.926, 0.1232, 0.8889], ["O", 0.598, 0.9401, 0.5595], ["O", 0.5169, 0.5433, 0.8842], ["Nd", 0.6835, 0.3418, 0.7111], ["O", 0.8971, 0.9866, 0.8196], ["Nd", 0.6752, 0.664, 0.7317], ["O", 0.3844, 0.8716, 0.4457], ["Hf", 0.0995, 0.1201, 0.9159], ["O", 0.6375, 0.7985, 0.6789], ["O", 0.4515, 0.239, 0.6196], ["Nd", 0.5217, 0.2655, 0.4776], ["O", 0.1252, 0.1276, 0.4467], ["O", 0.6836, 0.4751, 0.9559], ["O", 0.5134, 0.2214, 0.7013], ["O", 0.6353, 0.2851, 0.8988], ["O", 0.2189, 0.5887, 0.579], ["Hf", 0.3555, 0.5512, 0.7117], ["Hf", 0.3106, 0.8688, 0.8789], ["O", 0.4703, 0.2177, 0.5409], ["Nd", 0.3467, 0.9051, 0.6878], ["O", 0.4502, 0.3165, 0.9746], ["Hf", 0.8477, 0.1657, 0.8035], ["O", 0.9019, 0.7115, 0.7252], ["O", 0.6182, 0.6308, 0.445], ["O", 0.7347, 0.1707, 0.7571], ["O", 0.8794, 0.3663, 0.4441], ["O", 0.3628, 0.6903, 0.6686], ["O", 0.3758, 0.8731, 0.9764], ["O", 0.2758, 0.6987, 0.4826], ["O", 0.7595, 0.005, 0.9474], ["O", 0.9265, 0.691, 0.8148], ["Hf", 0.6274, 0.6924, 0.8897], ["O", 0.9659, 0.4732, 0.7724], ["Nd", 0.1976, 0.69, 0.7985], ["Nd", 0.9591, 0.8355, 0.6606], ["O", 0.4021, 0.3289, 0.8824], ["O", 0.0005, 0.0537, 0.6242], ["O", 0.316, 0.457, 0.6515], ["O", 0.489, 0.8139, 0.8799]]}, "definitions": "The barrier for holes is the channel's valence edge less the insulator's, and that for electrons is the insulator's conduction edge less the channel's. By our own rule, the glass's valence edge passes over one filled level for every 20 anions, which in oxides usually puts it 0.2 to 0.7 eV under the highest, and with nitrogen can put it further. Its conduction edge passes over up to as many empty levels that are spread over fewer than ten atoms.", "run_times": ["r²SCAN and HSE06 on the channel's crystal in our DFT code (8 atoms): 26 s on 16 vCPUs (Intel Xeon).", "melt, quench and vibrations of the glass with PET-MAD, 6 runs (99 atoms): 936 to 2,551 s each on 4 vCPUs (AMD EPYC, Intel Xeon).", "r²SCAN relaxation of the glass in our DFT code, 6 runs (99 atoms): 188 to 785 s each on 16 vCPUs (AMD EPYC, Intel Xeon).", "levels of the glass in our DFT code, once with HSE06 and twice with dielectric-dependent PBE0, 6 runs (99 atoms): 411 to 823 s each on 16 vCPUs (AMD EPYC, Intel Xeon).", "melt and quench of the insulator on the channel with PET-MAD, 10 runs (214 atoms): 956 to 1,427 s each on 16 vCPUs (AMD EPYC).", "r²SCAN relaxation of the stack in our DFT code, 10 runs (214 atoms): 167 to 447 s each on 16 vCPUs (AMD EPYC, Intel Xeon)."]}